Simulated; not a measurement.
{"formula": "MgZr2", "space_group": "Cmcm", "property": "optical response and colour of a metal", "method": {"name": "r²SCAN", "program": "dft", "known_error": "In our tests on 21 metals, its reflectance near 633 nm missed the measured one by 4 percentage points in the median, but by 19 to 28 in copper, TiN and AuAl₂, and in an earlier test by 38 in VN."}, "notes": ["The spectrum is that of independent particles, without local fields or spin–orbit coupling. The free electrons' damping isn't calculated, but taken as 0.1 eV. The transitions between bands are smeared by 0.1 eV, and their lifetimes, which would smooth peaks and dips, are left out.", "A reflectance is a flat surface's at normal incidence, and the colour is that of its mirror reflection in daylight. They and ε are means over polarisations. The film is free-standing and has that mean ε, and the sunlight is AM1.5G. The sphere is far smaller than the wavelength, and a value for a range is a mean over photon energy. The dip is the lowest clear local minimum from 390 to 750 nm, and its place is only rough.", "These are the figures of the magnetic order that is given, and can change much with that order. The plasma energy and colour can be far off if the moments are false.", "The lowest plasmon is taken as the first energy at which ε₁ rises through zero with an ε₂ under 2, or under 5 if that zero is sharp. The strongest peak of energy loss can lie far higher. Over 8 eV ε₁ often grazes zero, so the plasmon can be many eV wide, and another zero could have counted. Its energy hasn't been tested against measurement."], "caution": "The crystal's structure or ground state is in some doubt; see the notes after the results.", "values": {"unscreened_plasma_energy_of_free_electrons_eV": 2.65, "least_unscreened_plasma_energy_over_polarisations_eV": 1.84, "polarisation_of_plasmon_and_onset": "along c", "lowest_plasmon_eV": 14.03, "interband_onset_eV": null, "reflectance_percent": {"450 nm": 57, "550 nm": 55, "633 nm": 58, "650 nm": 59}, "permittivity_at_633_nm": {"ε1": -3.5, "ε2": 21}, "dip_in_reflectance": {"wavelength_nm": 550, "reflectance_percent": 55}, "interband_ε2": {"0.5 eV": 62, "0.75 eV": 52, "1 eV": 48, "1.25 eV": 42, "1.5 eV": 34, "2 eV": 20, "3 eV": 16, "5 eV": 5.4}, "plasmonic_quality_−ε1/ε2_at_633_nm": 0.17, "colour_CIELAB": {"L*": 80, "a*": 2, "b*": -1, "C*": 2}, "sunlight_absorbed_by_an_opaque_piece_percent": 38, "daylight_through_a_10_nm_film_percent": 22, "width_of_hyperbolic_range_eV": 0.0, "absorption_of_a_small_sphere_in_water_um2_per_um3": {"400 to 700 nm": 14, "700 to 1350 nm": 4.1}, "mean_interband_ε2_from_800_to_2500_nm": 46}, "structure": {"cell": {"a": 3.137, "b": 16.846, "c": 5.239}, "sites": [["Mg", "4c", 0, 0.0505, 0.25], ["Zr", "4c", 0, 0.3809, 0.25], ["Zr", "4c", 0, 0.7208, 0.25]], "relaxed_in": "r²SCAN", "starting_structure": "a calculated one from the Open Quantum Materials Database"}, "ground_state": {"method": "r²SCAN", "program": "dft", "energy_above_hull_meV_per_atom": 41, "magnetic_order": "antiferromagnetic", "kind_of_order_is_decided_in_this_method": false}, "notes_on_the_results": {"notes": ["The free electrons' plasma energy is 2.65 eV (2.9 along a, 1.8 along b and 3.0 along c). The plasmon is given for light polarised along c, where the crystal conducts best. That polarisation's ε₁ first rises through zero at 0.65 eV, but with an ε₂ of 62 that is too damped to count as a plasmon. The lowest zero that is sharp, or has little loss, is the plasmon at 14.03 eV.", "Up to 8 eV, the mean ε₂ of the transitions between bands has a local peak of 6.8 at 5.6 eV. For light polarised along c, the ε₂ of the transitions between bands is already over 1 at 0.3 eV, the lowest energy that is looked at, so no onset is given. A clear window, in which it stays under 1 just above the plasmon, is looked for only where the plasmon lies under 5 eV.", "At 633 nm, by axis, ε is 1.6 + 23i along a, −7.3 + 20i along b and −4.7 + 19i along c. Depending on the polarisation, it reflects 55% along a, 62% along b and 58% along c, a contrast of 7 points.", "The absorption of a small sphere of it in water has no strong, clear peak between 0.5 and 5 eV, but rises to 93 μm² per μm³ by 5 eV. The sphere's plasmon needs ε₁ near −3.5 and a small ε₂.", "From 0.3 eV, the lowest energy that is looked at, to 1.23 eV, ε₁ is negative for one polarisation and positive for another, and that is the widest of several such stretches. But to count as hyperbolic it has to be larger in size than ε₂ in both, and no such range is 0.05 eV wide. Within that stretch it comes nearest at 0.48 eV, where ε is −39 + 81i along a, 37 + 56i along b and −15 + 77i along c.", "The remaining notes are on the crystal's structure and ground state.", "Another structure of this formula, one built by analogy in space group I4/mmm, lies 28 meV per atom below the crystal.", "The magnetic order is undecided, since the lowest states are too close to rank with confidence. Only some starts reach its moments, and DFT often gives such a metal moments that the real one lacks, so this one's may not be real."]}, "run_times": {"this_property": ["r²SCAN single point with independent-particle optics (6 atoms, 864 k-points, 432-point k-mesh for the optics, 95 bands, k·p interpolation between the k-points, spin-polarised): 73 s on 16 vCPUs (Intel Xeon)."]}}